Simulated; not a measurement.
{"formula": "La2Ni3Ga", "space_group": "Fmmm", "property": "Bader charges", "method": {"name": "r²SCAN, with Bader's analysis of the density", "program": "our DFT code", "known_error": "In our tests on over 100 crystals, our DFT code's and VASP's mean charges of an element differed by 0.01 e in the median, and by about 0.3 e at most, in perchlorates, where our DFT code's match a calculation with all the electrons."}, "notes": ["A Bader charge is not an oxidation state: in a salt it's usually smaller, and in an alloy it also counts how the atoms share the space.", "Our own script averages the atoms' charges, and gives any maximum of the density on a bond between two like atoms of a non-metal or metalloid to those atoms.", "Electrons between the atoms, as in an electride, count as an atom's unless the density has a maximum there."], "values": {"mean_charges_e": {"La": 1.41, "Ni": -0.78, "Ga": -0.48}, "mean_basin_volumes_Å3": {"La": 22.3, "Ni": 18.8, "Ga": 19.9}}, "structure": {"cell": {"a": 8.144, "b": 8.36, "c": 14.224}, "sites": [["La", "8f", 0.25, 0.25, 0.25], ["La", "8g", 0.2418, 0, 0], ["Ni", "8i", 0, 0, 0.1647], ["Ni", "16m", 0, 0.2508, 0.4168], ["Ga", "8i", 0, 0, 0.334]], "relaxed_in": "r²SCAN", "starting_structure": "a calculated one from the Alexandria database"}, "ground_state": {"method": "r²SCAN", "program": "our DFT code", "energy_above_hull_meV_per_atom": 76, "magnetic_order": "none"}, "notes_on_the_results": {"notes": ["The remaining notes are on the crystal's structure and ground state.", "Another structure of this formula, one from Alexandria in space group P6_3/mmc, lies 19 meV per atom below the crystal."]}, "run_times": {"this_property": ["Our DFT code, r²SCAN single point with Bader charges (12 atoms, 360 k-points): 93 s on 4 vCPUs (Intel Xeon)."]}}